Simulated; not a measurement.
{"formula": "Y3Al5O12", "space_group": "Ia-3d", "property": "point defect", "of": {"defect": "Mo on Al's site", "site": ["Al", "16a", 0, 0, 0]}, "method": {"name": "r²SCAN supercell at one k-point, searched from several starting structures in PBEsol, relaxed in VASP, given its energies by single points in our DFT code, corrected for its size, and set against HSE06's band edges, with VASP's changes of energy in a larger supercell of 160 atoms", "program": "VASP 6.6.1 for the supercells' structures, with our DFT code for their energies, our DFT code for the band edges and the permittivity, and pydefect 0.10.1 for the correction", "known_error": "Twenty-nine levels of Ti to Cu, nearly all in tetrahedral semiconductors, were 0.2 eV from measured ones on average, but both in gaps of over 3.5 eV were 0.8 too high; formation energies were 0.5 eV off for Schottky and Frenkel pairs, nearly all in halides, and a like calculation of neutral oxygen vacancies was 0.8 eV off; those tests had no larger supercell and no 4d or 5d guest. All those tests but the oxygen vacancies' had VASP's energies for the supercells, and not our DFT code's. The cells weren't relaxed again in our DFT code, which would usually change the energies only slightly. A capture's relaxation and emission peak are more sensitive to that."}, "notes": ["Where Mo has a partly filled d or f shell, its levels are less sure, since r²SCAN misplaces such a shell.", "The remaining notes are on the crystal's structure and ground state.", "The gap in r²SCAN is typically 20 to 30% too narrow, by our tests."], "caution": "Some of these results are doubtful; see the notes after them.", "values": {"host_band_gap_eV": 6.25, "stable_charges": [3, 2, 1, 0], "further_charges_may_be_stable": true, "transition_levels": [{"charges": "+3/+2", "above_valence_band_eV": 1.81, "below_conduction_band_eV": 4.44}, {"charges": "+2/+1", "above_valence_band_eV": 2.68, "below_conduction_band_eV": 3.58}, {"charges": "+1/0", "above_valence_band_eV": 3.63, "below_conduction_band_eV": 2.62}], "formation_energy_with_fermi_level_at_valence_band_top_eV": {"+3": -7.04, "+2": -5.23, "+1": -2.55, "0": 1.09}, "formation_energy_with_fermi_level_in_mid_gap_eV": 0.58, "growth_for_these_energies": {"favours_the_defect": "most", "chemical_potentials_from_elements_at_0_K_eV": {"Mo": -0.07, "Al": -3.58}, "in_equilibrium_with": ["solid Al₂O₃ from the Materials Project", "solid MoO₂ from the Materials Project", "solid Y₄Mo₄O₁₁ from the Materials Project"]}, "unpaired_electrons": {"+3": 0, "+2": 1, "+1": 2, "0": 3}, "capture_of_a_carrier": {"charge_before": 2, "captures": "electron", "zero_phonon_line_eV": 3.58, "relaxation_energy_eV": 0.99, "mean_phonon_energy_meV": 87, "huang_rhys_factor": 11.4, "classical_barrier_to_nonradiative_capture_eV": 1.69, "emission_peak_if_radiative_eV": 2.59, "emission_width_at_300_K_eV": 0.71}}, "structure": {"cell": {"a": 12.01}, "sites": [["Y", "24c", 0.125, 0, 0.25], ["Al", "16a", 0, 0, 0], ["Al", "24d", 0.375, 0, 0.25], ["O", "96h", 0.0307, 0.0504, 0.6489]], "relaxed_in": "r²SCAN", "starting_structure": "a measured one from the Crystallography Open Database"}, "ground_state": {"method": "r²SCAN", "program": "our DFT code", "energy_above_hull_meV_per_atom": 0, "magnetic_order": "none"}, "notes_on_the_results": {"notes": ["Charges from +3 to −3 were calculated, in a supercell of 80 atoms whose images lie 10.4 Å apart. There, at one mean-value k-point, away from Γ, VASP relaxed 54 defect structures with PBEsol, and then, with r²SCAN, the best at each charge that the defect held. A relaxation stops, often at its first step in the second functional, once it is predicted to gain under 4 meV more in the first or 8 meV in the second, and that gain is counted. One that runs out of steps may have up to 50 meV left. The size correction (after Kumagai and Oba) uses a static permittivity of 11.1. Each of two sites of Al had its own search through the charges. The numbers here are for the site Al1, on which the defect costs least in r²SCAN, to within 0.05 eV, at a charge of 0.", "Aligned by the mean electrostatic potential, HSE06's valence-band top lies 0.84 eV below r²SCAN's, and its conduction-band bottom 0.31 eV above r²SCAN's, whose gap is 5.11 eV with the supercell's settings. Unless it is said below, a deep level stays put while those edges move, so its depth changes by that edge's shift.", "The formation energies and levels are from single points in our DFT code with r²SCAN, at the same k-point, on the structures that VASP relaxed: the perfect cell's and the defect's at charges of +3, +2, +1, 0, −1, −2 and −3. The elements' energies are our DFT code's too, as the chemical potentials are. The structures, the spins, the orbitals that decide which states count, the changes in the larger supercell and the relaxation that follows a capture are VASP's. So are r²SCAN's own gap and band edges above, and the energy by which the perfect crystal traps a carrier, which therefore compares only roughly with the energies here. Any other structure's energy is VASP's, plus the two codes' difference at the nearest of those charges.", "With r²SCAN, VASP also relaxed the states that are stable or nearly so in a larger supercell, of 160 atoms whose images lie 12.0 Å apart, and corrected them likewise. That changed their energies by +0.03 eV at +3, +0.02 eV at +2, −0.01 eV at +1, −0.03 eV at 0, −0.05 eV at −1 and −0.03 eV at −2. The results include those changes, while the structures, the relaxation that follows a capture and any other state's energy are the first cell's. Counting from the valence-band top, the first cell alone gave (+3/+2) at 1.82 eV; (+2/+1) at 2.72 eV; (+1/0) at 3.65 eV; (0/−1) at 6.10 eV. Not all of that is settled.", "At a charge of +3, it has 6 O at 1.91 Å, where Al had 6 O at 1.92 Å. At a charge of +2, with one unpaired electron and 90% of the atoms' spin on one Mo, it has 6 O at 1.96 Å, where Al had 6 O at 1.92 Å. At a charge of +1, with two unpaired electrons and 89% of the atoms' spin on one Mo, it has 6 O at 2.01 to 2.07 Å, where Al had 6 O at 1.92 Å. At a charge of 0, with three unpaired electrons and 90% of the atoms' spin on one Mo, it has 6 O at 2.11 Å, where Al had 6 O at 1.92 Å. At a charge of −1, with two unpaired electrons and 81% of the atoms' spin on one Mo, it has 6 O at 2.10 to 2.14 Å, where Al had 6 O at 1.92 Å.", "At a charge of +2 the defect can capture an electron from the conduction-band bottom, which frees 3.58 eV. The atoms then move, by 1.2 amu^½ Å in mass-weighted distance, and give 0.99 eV to phonons, so the emission peaks at 2.59 eV. Of that relaxation, 0.43 eV is the correction for the cell's size, mostly for the ions' polarisation beyond it. The motion and its forces are only those within the cell. By the forces that set off that motion, the phonons' mean energy is 87 meV, and so the Huang–Rhys factor is 11. That makes the band 0.69 eV wide at half its height in the cold, and 0.71 eV at 300 K. The two states' parabolas cross 1.7 eV up, which is the classical barrier to capture without light. Any error in HSE06's gap passes into these energies. Stiff modes rule the phonons' mean energy, so the Huang–Rhys factor is a lower bound. This isn't the light of a transition within Mo's own d or f shells, which wasn't calculated. The electron is taken from its band's edge, though by this method it first traps itself in this crystal, by perhaps 0.25 eV, which would lower the zero-phonon line by as much. In our tests in GaN, this method's emission peaks were 0.15 to 0.9 eV too low.", "The levels on the other site are only for information, and are from r²SCAN's energies in the first supercell, counted from HSE06's valence-band top. On Al2 it costs 1.03 eV more in mid-gap, and has (+3/+2) at 2.17 eV; (+2/+1) at 3.14 eV; (+1/0) at 4.44 eV; (0/−1) at 5.69 eV; (−1/−2) at 6.19 eV.", "At a charge of −1, but for the move of the conduction-band bottom to HSE06's, electrons are bound hardly more deeply than in the perfect crystal, if at all, and may lie on the host. So that charge isn't counted. Whether a charge more negative than 0 is stable isn't known, since that turns on an energy that this method can't give.", "These numbers aren't settled, and are only for information. With the Fermi level at the valence-band top, the formation energy came out at 7.17 eV at a charge of −1, 13.55 eV at −2 and 20.26 eV at −3. Counted from the valence-band top, the runs put the level (0/−1) at 6.08 eV.", "O₂ is taken as no richer than at 1000 K and 1 bar, and all else is at 0 K. With the Fermi level less than 2.61 eV above the valence-band top its energy is below zero, so it would form until it had pushed the Fermi level back.", "The size correction reaches 2.0 eV in the first supercell, so the energy at a charge of +3 is less sure. Each charge's spin was chosen at a k-point that splits degenerate levels, and in PBEsol unless another came close there, so a higher one may be the true one. Only the nearest neighbours are listed, so longer bonds may be left out. An element's sites are numbered in the order in which the structure lists them. HSE06 often makes so wide a gap too narrow, by a few tenths of an eV or, in the widest, by over 2 eV, so levels may lie further from one edge or both than is given, and one just inside the true gap may be missed. The edges' error also passes into the formation energies of charged states, and of those with a shallow or localised carrier.", "This defect has no settled list of stable charges in HSE06 or DD-RSH-CAM, so the functionals aren't compared on those, or on whether it has donor or acceptor levels. Of the levels that can be compared, (+3/+2) differs most: r²SCAN, HSE06 and DD-RSH-CAM put it 29%, 24% and 27% of the way up their gaps, and differ by 5% of the gap. Levels that aren't settled in HSE06 or DD-RSH-CAM are left out of this comparison, and the functionals may differ more on those. These results aren't independent: each hybrid starts from r²SCAN's structures and spins and tries no other charge, and r²SCAN takes HSE06's band edges. The programs differ too, since r²SCAN's energies are our DFT code's and a hybrid's are VASP's, which can account for part of any disagreement. In r²SCAN, the two programs put this defect's levels up to 0.02 eV apart, or 0.3% of the gap."]}, "run_times": {"this_property": ["Our DFT code, r²SCAN single point (80 atoms, 3×3×3 k-mesh): 9 s on 16 vCPUs (AMD EPYC).", "Our DFT code, r²SCAN single point, 8 runs (80 atoms, 1 k-point): from 14 s to 2.5 min (spin-polarised, charged cell) on 4 vCPUs (Intel Xeon), summing to 7.1 min.", "Our DFT code, HSE06 single point with band energies (80 atoms, 2×2×2 k-mesh, bands at 1 k-point): 2.5 min on 32 vCPUs (AMD EPYC).", "Our DFT code, r²SCAN single point with band energies (80 atoms, 3×3×3 k-mesh, bands at 4 k-points): 14 s on 16 vCPUs (AMD EPYC).", "Our DFT code, r²SCAN DFPT Γ-point phonons, permittivity and Born charges with their ground state (80 atoms, 3×3×3 k-mesh, further k-points of its own for the field's response): 4.8 min on 16 vCPUs (AMD EPYC).", "pydefect, finite-size charge corrections, 67 runs: 1 to 3 s each on 4 vCPUs, summing to 2.6 min.", "Its runs, timed or not, include those on the perfect crystal, and any on an element, but not those behind its hull of competing phases."]}}